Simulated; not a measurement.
{"fragment": "CH3", "formula": "CH3", "covered_by": "Cl*, 10 in the cell, or 8.0 a nm²", "face": "tetragonal WSi₂(112)", "about": "Part of a network of reactions for the thermal atomic layer deposition of WSi2 on itself. The slab was cut from the crystal at rev-vdW-DF2's lattice (a = 3.226, c = 7.858 Å), and is 8.4 Å thick, with its lowest 57% of atoms held and Si outermost. In rev-vdW-DF2 it had the lowest surface energy of 19 endings of 9 low-index faces that aren't polar, each in its smallest cell, at chemical potentials midway between those of the film's equilibria with its two neighbouring solids. In rev-vdW-DF2's tests of this slab with Cl, CO and an adatom, a finer k-mesh than the energies' moved an energy of adsorption by up to 0.005 eV (0.3%), a wider cell (where the site was the same) by 0.04 eV (2.4%), and more held layers by 0.09 eV (5.5%), where the percentages are of those energies' mean size. Its outer atoms shift off their symmetric places, in patterns that lie within 0.02 eV a cell of one another. The film is taken to be this form of the crystal, though it may grow in another, or be amorphous.", "method": "Plane-wave PAW DFT in our DFT code. rev-vdW-DF2 made the structures and vibrations, from starts that learned potentials proposed, and r²SCAN+rVV10, optB88-vdW and RPBE are single points on those structures. optB88-vdW is close kin to rev-vdW-DF2, so their agreement shows little. RPBE has no dispersion, so it binds large fragments too weakly, to the slab and to each other. A star marks what is adsorbed. Energies are electronic, with no zero-point energy unless they say so. PET-MAD ran with D3 dispersion. The slab is W24Si60, with its lowest 48 atoms held, in a cell of 1.24 nm² by 25 Å, with a dipole correction. Its k-mesh is 2×2 shifted for structures and 3×3 for energies, which are extrapolated from a Gaussian smearing of 0.2 eV. Each energy had a search for lower electronic states. rev-vdW-DF2's also tested for a magnet, and the other methods have spin only where it found one. In a bond or a structure the slab's atoms are marked (s) and the layer's (l), and z is from the slab's highest atom under the layer alone. Atoms count as bonded within 1.22 times the sum of their covalent radii plus 0.1 Å, and hollows of different stacking aren't told apart. Wavenumbers are with the slab held still, so by the reduced mass the stretch of a bond to one of its atoms is too low, by up to about half where that atom is much the lighter. The layer is held still too, so the stretch of a heavy atom's bond to one of its light atoms can be several times too low. The layer's copies are spectators, and whatever the equation names is added to them. Every structure has that same count, which stay whole on the slab but are arranged anew, and its energy is taken against the layer alone, as its own search arranged it, which needn't be the lowest way. What is added can squeeze the spectators into the rest of a small cell, which can cost more than on a wide face at this coverage. Only a metal atom that is added, bare or in a complex, may bond to spectators, and not if one of its ligands is their like. Any other bond to one counts as another species, and so as another step. Whether such a layer would form, or last at a process's temperature, isn't tested here.", "the_layer_alone_in_rev-vdW-DF2": {"copies_by_their_bonds": {"Cl to 1 Si": 9, "Cl to 1 Si and 1 W": 1}, "it_rebuilds_the_face": "It moves atoms of the slab by up to about 1.8 Å."}, "known_errors": ["Against 9 binding energies of H, O and small molecules on Ru, Rh and Ir, derived from measurements, the mean absolute error was 0.33 eV (29% of the mean size) in rev-vdW-DF2, 0.49 (43%) in r²SCAN+rVV10, 0.33 (29%) in optB88-vdW and 0.29 (25%) in RPBE. In rev-vdW-DF2, all of them were too strong. RPBE's error is mostly that of NH₃ and two alkanes, which it binds too weakly or not at all. In rev-vdW-DF2, 7 differences between them of over 0.2 eV (0.61 on average) were 25% off, and 100% had the right sign. So rev-vdW-DF2 missed our pass mark (0.2 eV and 25%, with differences under 50% off and 85% right in sign). Trends between faces are barely tested. No measured case had a halogen, a precursor or a large ligand, or was on Mo or a compound.", "That check is of clean faces. Among spectators only two values were checked, water's binding among O on Ru and CO's barrier to burning among O on Rh (with 0.44 of a layer, against the measured 0.5), and the mean absolute error was 0.18 eV (20% of the mean size) in rev-vdW-DF2, 0.33 (37%) in r²SCAN+rVV10, 0.18 (21%) in optB88-vdW and 0.27 (30%) in RPBE. These are too few for a pass.", "A lower arrangement may exist. A fragment that is no step's reactant has seldom had such a start.", "Of 161 random states and tops on covered faces, a search twice as long from another seed found one lower by over 0.1 eV for 29 (18%), by 1.12 eV at most, and only a higher one for 25. It found one for 1 of the 2 that had none.", "In 14 random cases with no spin in the narrower cells, VASP's r²SCAN+rVV10 gave the saddles' heights over their two ends within 0.008 eV of this program's on average (1.0% of their mean size), and 0.04 eV at worst."], "search": "The learned potential PET-MAD relaxed 124 starts, and then 96 changes to the lowest. Some were set aside, as it bonded to a spectator (13 starts); a spectator rose out of contact with the slab (5 starts). Another learned potential relaxed the lowest again. DFT relaxed 4 of the proposed structures.", "reaction": "CH3(g) → CH3*", "its_energy_eV": {"covered": {"rev-vdW-DF2": -2.2, "r²SCAN+rVV10": -2.03, "optB88-vdW": -2.21, "RPBE": -1.48, "range": "0.73 eV, 37% of their mean size (0.18 eV without RPBE)", "signs": "agree"}, "clean": {"rev-vdW-DF2": -2.9, "r²SCAN+rVV10": -2.87, "optB88-vdW": -2.87, "RPBE": -2.54}}, "rise_from_the_clean_face_eV": {"rev-vdW-DF2": 0.7, "r²SCAN+rVV10": 0.84, "optB88-vdW": 0.66, "RPBE": 1.06, "range": "0.40 eV, 49% of their mean size (0.18 eV without RPBE)", "signs": "agree"}, "in_rev-vdW-DF2": {"bonded": "C to 1 Si", "bonded_on_the_clean_face": "C to 1 Si", "bonds_to_the_slab_Å": {"C1–Si(s)": [1.88]}, "own_bonds_Å": {"C1–H2": 1.1, "C1–H3": 1.1, "C1–H4": 1.1}, "bader_charge_e": -0.59, "bader_charges_e": {"C1": -0.72, "H2": 0.03, "H3": 0.04, "H4": 0.05}, "work_function_eV": {"the_layer_alone": 5.72, "with_it": 5.61}, "to_the_nearest_spectators_Å": ["H4–Cl(l) 2.77", "H2–Cl(l) 2.85", "C1–Cl(l) 3.07"], "structure_Å": "C1 0.00 0.00 1.48; H2 0.37 -0.99 1.17; H3 0.80 0.53 2.02; H4 -0.85 -0.15 2.16; Si(s) -0.58 1.04 0.02; Cl(l) -3.00 -1.52 1.08; Cl(l) 3.22 -1.03 1.10; Cl(l) -1.90 2.38 1.10"}, "notes_on_the_results": {"doubts": ["CH3*, with the layer, moves an atom of the slab by about 1.77 Å, so it doesn't simply lie on the face as that was cut."]}, "run_times": ["a search for a fragment's layers with the learned potential PET-MAD (102 atoms): 2,910 s on 16 vCPUs (AMD EPYC).", "anneals by molecular dynamics, and relaxations with a learned potential, and not DFT (94 atoms): 142 s on one shared H100.", "relaxations with a learned potential, and not DFT, 2 runs (94 to 98 atoms): 1 to 2 s each on one shared H100.", "rev-vdW-DF2 relaxation of a slab in our DFT code, 9 runs (94 to 98 atoms): 66 to 375 s each on 16 vCPUs (AMD EPYC, Intel Xeon).", "rev-vdW-DF2 single point on a slab in our DFT code, with a search for lower electronic states, 5 runs (94 to 98 atoms): 21 to 358 s each on 16 vCPUs (AMD EPYC, Intel Xeon).", "a search for a fragment's poses with the learned potential PET-MAD (88 atoms): 124 s on 16 vCPUs (AMD EPYC).", "a search for a fragment's poses among spectators with the learned potential PET-MAD (98 atoms): 788 s on 16 vCPUs (Intel Xeon).", "r²SCAN+rVV10 single point on a slab in our DFT code, with a search for lower electronic states, 3 runs (94 to 98 atoms): 152 to 293 s each on 16 vCPUs (AMD EPYC, Intel Xeon).", "optB88-vdW single point on a slab in our DFT code, with a search for lower electronic states, 3 runs (94 to 98 atoms): 30 to 48 s each on 16 vCPUs (AMD EPYC).", "RPBE single point on a slab in our DFT code, with a search for lower electronic states, 3 runs (94 to 98 atoms): 41 to 93 s each on 16 vCPUs (AMD EPYC, Intel Xeon).", "rev-vdW-DF2 force constants of an adsorbate by finite differences in our DFT code (98 atoms): 332 s on 16 vCPUs (AMD EPYC)."]}